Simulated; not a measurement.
{"formula": "TlTaS3", "space_group": "Pnma", "property": "relaxed structure and ground state", "method": {"name": "LAK", "program": "VASP 6.6.1", "in_general": "The crystal is relaxed with density functional theory in VASP, a plane-wave PAW code, using LAK, a meta-GGA functional, with spin. DFT starts from a learned potential's guess (PET-MAD or PET-OMat) where that lies near the starting structure, and from the starting structure too where the guess goes far. A few collinear magnetic orders are tried wherever a moment survives, and the relaxation keeps the starting symmetry unless such an order lowers it. All this is at 0 K, for perfectly ordered crystals, without zero-point energy, spin–orbit coupling, a Hubbard U or long-range dispersion forces. VASP gives the energies, forces and stresses, and our own optimiser moves the atoms and the cell, with the stress corrected for the finite cutoff.", "caveats": ["Spin–orbit coupling, which is left out, may narrow this gap. In our tests on 202 insulators with thallium, pooled over methods from PBE and r²SCAN to hybrids and G₀W₀, it took 0.15 eV off the gap in the median, and up to 1.0."]}, "values": {"volume_Å3_per_atom": 25.23, "density_g_per_cm3": 6.34, "formation_energy_eV_per_atom": -1.012, "band_gap_eV": 1.13, "least_direct_gap_eV": 1.14, "magnetic_order": "none"}, "structure": {"cell": {"a": 9.543, "b": 3.573, "c": 14.797}, "sites": [["Tl", "4c", 0.0342, 0.25, 0.1715], ["Ta", "4c", 0.3392, 0.25, 0.9307], ["S", "4c", 0.2451, 0.25, 0.7918], ["S", "4c", 0.3025, 0.25, 0.5004], ["S", "4c", 0.4826, 0.25, 0.097]], "relaxed_in": "LAK", "starting_structure": "a measured one from the Crystallography Open Database", "before_relaxation": {"space_group": "Pnma", "cell": {"a": 9.228, "b": 3.503, "c": 14.209}, "sites": [["Tl", "4c", 0.0272, 0.25, 0.1708], ["Ta", "4c", 0.3393, 0.25, 0.9306], ["S", "4c", 0.2454, 0.25, 0.7854], ["S", "4c", 0.3105, 0.25, 0.5015], ["S", "4c", 0.4758, 0.25, 0.1]]}}, "measured": ["Measured at an unlisted temperature: a = 9.228 Å, b = 3.503 Å and c = 14.209 Å (Teske et al., Zeitschrift für anorganische und allgemeine Chemie 628, 1511, 2002; COD 1535386). The relaxed volume is 9.8% larger. In the measured cell, the relaxed fractional coordinates put every atom within 0.10 Å of its measured place."], "notes_on_the_results": {"notes": ["Relaxed TlTaS₃: space group Pnma, 20 atoms in the primitive cell, 25.23 Å³ per atom, 6.34 g/cm³", "Neighbours: Tl has 8 S at 3.25 to 3.47 Å and 2 Tl at 3.57 Å. Ta has 6 S (5 at 2.24 to 2.50 and 1 at 2.82 Å) [TaS₆ octahedron, uneven bonds, angles 79 to 99°]. S1 has 1 Ta at 2.24 Å and 4 Tl (2 at 3.25 and 2 at 3.29 Å). S2 has 2 Ta at 2.47 Å (93° apart) and 3 Tl (1 at 3.37 and 2 at 3.47 Å). S3 has 3 Ta (2 at 2.50 and 1 at 2.82 Å, the nearest two 91° apart) and 1 Tl at 3.46 Å. The shortest Ta–Ta distance is 3.57 Å.", "Formation energy: −1.012 eV per atom, from hcp Tl (space group P6_3/mmc), bcc Ta (space group Im-3m) and orthorhombic S₈ (space group Fddd).", "Magnetism: no moments survive from a start with parallel spins.", "Band gap (LAK): 1.13 eV, indirect, from Γ to a point near k = (0.28, 0, 0). At their nearest, the two edges' k-points lie 0.18 Å⁻¹ apart. The least direct gap is 1.14 eV, at a point near k = (0.11, 0, 0). Spin–orbit coupling, which is left out, may narrow this gap. In our tests on 202 insulators with thallium, pooled over methods from PBE and r²SCAN to hybrids and G₀W₀, it took 0.15 eV off the gap in the median, and up to 1.0. Here k is in the reciprocal axes of the conventional cell."]}, "run_times": {"this_calculation": ["VASP, LAK single point (20 atoms, 12 k-points, spin-polarised, light settings): 8.6 min on 4 vCPUs (AMD EPYC).", "The learned potential PET-OMat, finite-difference Hessian to precondition DFT's relaxation, 2 runs (20 atoms): 8 to 10 s each on 4 vCPUs.", "VASP, LAK relaxation, 2 runs (20 atoms): 9.3 min (42 k-points, 3 steps) and 17 min (20 k-points, 8 steps) on 16 vCPUs (AMD EPYC).", "VASP, LAK single point with band energies (20 atoms, 20 k-points, bands at 67 k-points): 8.8 min on 16 vCPUs (AMD EPYC).", "Together these used 10 vCPU-hours."]}}